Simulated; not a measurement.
{"formula": "Ca2ZrMoO6", "space_group": "P2_1/c", "property": "lattice thermal conductivity", "of": {"temperature_K": 600}, "method": {"name": "the phonons' Boltzmann equation with three-phonon, four-phonon and isotope scattering but none by spins, and wave-like tunnelling between branches, on forces from r²SCAN+U", "program": "The DFT code, phono3py 4.13 and FourPhonon 1.3, with our own scripts for the force constants", "known_error": "Our test against measurement left out runs that failed such a check."}, "notes": ["The crystal is taken as perfectly ordered, and any mixing of its elements on one kind of site, as in a solid solution, would usually lower the conductivity, and greatly if their masses differ widely.", "An element's sites are numbered in the order in which the structure lists them.", "Wavevectors q are in the reciprocal axes of the conventional cell.", "The remaining notes are on the crystal's structure and ground state.", "The gap in r²SCAN+U may be too narrow, but a U on Mo or W can also open a gap in a crystal that is really a metal.", "r²SCAN+U can choose the wrong magnetic order, or give one to a crystal that really has none."], "caution": "Some of these results are doubtful; see the notes after them.", "values": {"conductivity_W_per_m_K": null}, "structure": {"cell": {"a": 5.543, "b": 5.713, "c": 9.645, "beta": 125.28}, "sites": [["Ca", "4e", 0.2656, 0.0519, 0.7492], ["Zr", "2a", 0, 0, 0], ["Mo", "2d", 0.5, 0, 0.5], ["O", "4e", 0.1532, 0.0353, 0.2554], ["O", "4e", 0.2559, 0.7053, 0.0567], ["O", "4e", 0.3588, 0.2095, 0.0538]], "relaxed_in": "r²SCAN+U (U = 2.7 eV on Mo)", "starting_structure": "a calculated one from the Alexandria database"}, "ground_state": {"method": "r²SCAN+U", "program": "dft", "energy_above_hull_meV_per_atom": 8, "magnetic_order": "antiferromagnetic"}, "notes_on_the_results": {"notes": ["Those differ slightly, which adds to the error of any difference between the runs, and can by itself fail a check.", "The conductivity isn't settled, since the fitted force constants miss the cubic forces by 40.6%, where the limit is 25%. That is a failure of the fit, which in a magnet or a metal can come of the electrons changing their state as the atoms move.", "The solution itself came to 3.50 W/(m K), as a mean over directions. That and the figures below may be far off, and count as no values. The force constants were fitted to the forces in 36 randomly displaced supercells, with Born charges found by perturbation theory with PBEsol+U, on the crystal as relaxed in that, with a U of 4.38 eV on Mo.", "By direction, the solution came to 3.41 W/(m K) along a, 3.37 along b and 3.39 along c, and its principal values are 3.28, 3.37 and 3.85. The lowest lies 26° from c.", "The forces are those of the antiferromagnetic state that was calculated, at 0 K. Its spins or orbitals then have less symmetry than the crystal, so the fit averages the force constants over their domains, and misses the harmonic forces by 0.9%. Heat that the spins carry is left out, and so is their scattering of phonons. That scattering would lower the lattice's part, above all where the spins are disordered. In our test at 300 K, MnF₂, MnO and MnTe, and NiO and Fe₂O₃ with a U, came out at 0.7 to 1.4 times their measured conductivities, but Cr₂O₃ at 3.4 times.", "The heat capacity is 3.12 MJ/(m³ K). In displacements as large as classical thermal motion's, the cubic forces are 24% of the harmonic ones. The strongest bonds set that figure, which says little of a loosely held atom. Over all the modes, most of which carry little heat, the phonons' widths are on average 4.1% of their frequencies. Four-phonon collisions make 10% of the scattering of those that carry the heat.", "Half of the heat is carried by phonons below 79 cm⁻¹, and nine tenths below 232, in a spectrum that reaches 778. Half is carried by free paths of over 17 nm, in modes that hold 0.54% of the heat capacity. Half is carried by phonons that are faster than 3.5 km/s, and half by those that live longer than 3.7 ps. These medians follow whichever modes still carry the heat, so more scattering can raise them.", "By frequency, in steps of 50 cm⁻¹ from zero, the shares of the heat are 20, 47, 13, 7, 5 and 3%, with 5% above 300. By branch, counted from the lowest at each wavevector, the first 6 carry 24, 21, 25, 5, 2 and 1%, and the other 54 together 22%.", "These are the 8 modes with the largest shares of the heat on this mesh of 315 wavevectors, each with its number of equivalent wavevectors, its frequency, speed and lifetime, and their joint share: branch 3 at q = (1/9, 0, −1/45), ×2, 57 cm⁻¹, 7.2 km/s, 11 ps, 3.8%; branch 3 at q = (0, 0, 1/5), ×2, 68 cm⁻¹, 7.6 km/s, 8.6 ps, 3.5%; branch 3 at q = (1/9, 0, −2/9), ×2, 58 cm⁻¹, 6.8 km/s, 10 ps, 3.3%; branch 3 at q = (0, 1/7, 0), ×2, 65 cm⁻¹, 7.5 km/s, 6.9 ps, 3.1%; branch 3 at q = (0, 1/7, 1/5), ×4, 90 cm⁻¹, 7.0 km/s, 4.7 ps, 2.8%; branch 1 at q = (0, 0, 1/5), ×2, 30 cm⁻¹, 3.5 km/s, 28 ps, 2.4%; branch 3 at q = (1/9, 1/7, −1/45), ×4, 87 cm⁻¹, 7.0 km/s, 3.7 ps, 2.3%; branch 3 at q = (1/9, 1/7, −2/9), ×4, 87 cm⁻¹, 7.0 km/s, 3.8 ps, 2.3%. The modes nearest Γ also stand for the longer waves that the mesh misses, so their shares, and those of the lowest frequencies, depend on the mesh.", "It would be 9% higher without four-phonon scattering, the same with one isotope of each element, and the same by relaxation times. Tunnelling between modes gives 23% of it, or 0.82 W/(m K), which is left out of the shares of the heat above. Our own correction for the longest sound waves, which phono3py's mesh samples poorly, gives 13% of the conductivity. In grains of 100 nm, whose walls scatter every phonon, it is 2.94 W/(m K), or 84% as much. That includes 0.82 W/(m K) of tunnelling, which was calculated again with the walls' scattering added to the modes' widths. Of the heat in those grains, tunnelling aside, half is carried below 89 cm⁻¹ and nine tenths below 255, and the lowest three branches carry 63%. With tunnelling, the conductivity within such a grain is 2.91 W/(m K) along a, 2.89 along b and 2.82 along c. Tunnelling isn't calculated again for the mean values without four-phonon scattering and with one isotope of each element, but is held at 0.82 W/(m K).", "By the fitted force constants, the lowest optical mode at Γ is 101 cm⁻¹, with 26% of its kinetic energy on O (14% on O2 and 11% on O3), 26% on Zr, 25% on Mo and 22% on Ca; and the lowest mode of the waves that double the cell, at q = (0, 0, 1/2), is 71 cm⁻¹, moving the atoms mostly along a, with 30% of its kinetic energy on Zr, 27% on Mo, 24% on O and 19% on Ca. A mode can be low because its atoms are heavy, so these shares needn't show which atom is held most loosely.", "At 600 K its phonons are strongly damped. Heat then also shifts their frequencies, which is left out, and can change the value by a third or more.", "A separate calculation of its harmonic spectrum, by frozen waves, found no imaginary mode at its own wavevectors."]}, "run_times": {"this_property": ["Drawing of randomly displaced supercells: 4 s on 4 vCPUs (AMD EPYC).", "r²SCAN+U single point, 39 runs (spin-polarised): from 64 s (120 atoms, 4 k-points) to 21 min (200 atoms, 4 k-points) on 16 vCPUs, summing to 3.4 h.", "r²SCAN+U single point, with its SCF unconverged (200 atoms, 4 k-points, spin-polarised): 52 min on 16 vCPUs (AMD EPYC).", "r²SCAN+U single point (200 atoms, 4 k-points, spin-polarised): 5.2 h on 32 vCPUs (Intel Xeon).", "PBEsol+U single point, 3 runs (40 atoms, spin-polarised): from 16 s (16 k-points) to 42 s (90 k-points) on 16 vCPUs (AMD EPYC), summing to 76 s.", "PBEsol+U search for the lowest filling of the orbitals (40 atoms, 8 k-points, spin-polarised, light settings): 3.5 min on 4 vCPUs (AMD EPYC).", "PBEsol+U relaxation (40 atoms, 16 k-points, spin-polarised, 7 steps): 37 s on 16 vCPUs (AMD EPYC).", "PBEsol+U single point with band energies, 3 runs (40 atoms, 90 k-points, spin-polarised): from 53 s (bands at 17 k-points) to 96 s (bands at 93 k-points) on 16 vCPUs (AMD EPYC), summing to 3.6 min.", "PBEsol+U DFPT permittivity and Born charges with their ground state (40 atoms, 36 k-points, further k-points of its own for the field's response, spin-polarised): 6.8 min on 16 vCPUs (AMD EPYC).", "phono3py and FourPhonon, phonon Boltzmann transport with three-phonon scattering and randomly sampled four-phonon processes, after a fit of force constants to given forces (20 atoms, 315 three-phonon q-points): 6.0 min on 16 vCPUs (AMD EPYC).", "Together these used 240 vCPU-hours."]}}